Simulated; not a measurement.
{"formula": "VCr2B4", "space_group": "Immm", "property": "relaxed structure and formation energy", "method": {"name": "r²SCAN", "program": "dft", "known_error": "On magnetic metals in our tests, it missed measured formation enthalpies by 0.08 eV per atom and volumes by 2% on average. Its competing phases and elements may have used any of our builds. Put on one zero, their energies agreed within 0.13 meV per atom in nine of ten, but about one magnetic run in fifty ended in another state."}, "notes": ["A learned potential took the relaxation's first steps, and DFT finished it. No distortion of lower symmetry was looked for, except any that an order of spins or orbitals brings, so the crystal may be unstable against one.", "The hull is built from a list of measured and predicted phases of these elements, in the same method. Most of those were relaxed by a learned potential and then loosely by DFT, which in a few left the potential's cell as it was.", "In our tests the cohesive energies of 22 transition metals missed by 0.4 eV per atom on average, and a compound carries its elements' errors in proportion.", "The states at the Fermi level are averaged over about 0.1 eV.", "A label such as B1 counts that element's sites, in the structure's order.", "The formation energy is relative to bcc V, antiferromagnetic bcc Cr and α-rhombohedral B.", "Our list of phases has no other structure of this formula, so none was compared.", "r²SCAN puts the magnetic metals Cr, Fe and Co too low in energy beside many of their compounds, so one that has been made can seem unstable, most of all where that element is among its competing phases. In our tests, the formation energies of CoSb, Co₂P, Zr₂Co, HfCo₂, FeGe, FeSi and Cr₃Si lay about 0.1 to 0.2 eV per atom above measured ones, but those of Pt's alloys with Cr or Fe (CrPt₃, FePt, FePt₃ and Fe₃Pt) lay about as far below.", "r²SCAN can give a metal moments that are too large, or that the real one lacks, and can choose the wrong order."], "values": {"formation_energy_eV_per_atom": -0.577, "energy_above_hull_meV_per_atom": 4, "cohesive_energy_eV_per_atom": 5.78, "band_gap_eV": 0.0, "states_at_fermi_level_per_eV_per_atom": 0.6, "unenhanced_sommerfeld_coefficient_mJ_per_K2_per_mol_of_atoms": 1.41, "density_g_per_cm3": 5.76, "volume_Å3_per_atom": 8.17, "magnetic_order": "antiferromagnetic", "kind_of_order_is_decided_in_this_method": true, "net_moment_μB_per_formula_unit": 0.0, "dimensions_of_bonding": 3, "is_polar": false, "nearest_neighbours_Å": {"B–B": 1.73, "Cr–B": 2.15, "V–B": 2.27}, "neighbours": {"V": "12 B (8 at 2.27 and 4 at 2.35 Å), 4 Cr at 2.83 Å and 4 V (2 at 2.95 and 2 at 2.99 Å)", "Cr": "7 B (2 at 2.15, 4 at 2.18 and 1 at 2.26 Å), 8 Cr (4 at 2.68, 2 at 2.95 and 2 at 2.99 Å) and 2 V at 2.83 Å", "B1": "3 B (1 at 1.73 and 2 at 1.75 Å), 2 Cr at 2.15 Å and 4 V at 2.27 Å", "B2": "2 B at 1.75 Å (115° apart), 5 Cr (4 at 2.18 and 1 at 2.26 Å) and 2 V at 2.35 Å"}, "lowest_mixture_of_other_formulas": [{"formula": "VCrB3", "space_group": "Cmcm", "share_of_atoms": 0.714, "formation_energy_eV_per_atom": -0.643, "structure_is_from": "Alexandria"}, {"formula": "CrB", "space_group": "I4_1/amd", "share_of_atoms": 0.286, "formation_energy_eV_per_atom": -0.424, "structure_is_from": "the Materials Project"}], "energy_above_that_mixture_meV_per_atom": 4}, "structure": {"cell": {"a": 2.947, "b": 2.986, "c": 12.99}, "sites": [["V", "2a", 0, 0, 0], ["Cr", "4j", 0.5, 0, 0.186], ["B", "4i", 0, 0, 0.4333], ["B", "4j", 0.5, 0, 0.3604]], "relaxed_in": "r²SCAN", "before_relaxation": {"source": "a calculated one from the Alexandria database", "space_group": "Immm", "cell": {"a": 2.949, "b": 2.959, "c": 13.042}, "sites": [["V", "2a", 0, 0, 0], ["Cr", "4j", 0.5, 0, 0.187], ["B", "4i", 0, 0, 0.4332], ["B", "4j", 0.5, 0, 0.3603]]}}, "notes_on_the_results": {"notes": ["The relaxed crystal is itself among the listed phases, one from Alexandria."]}, "run_times": {"relaxation_and_ground_state": ["The learned potential PET-OMat, first guess at the structure, which DFT may not use (7 atoms): 9 s on 4 vCPUs (Intel Xeon).", "r²SCAN single point, 25 runs: from 5 s (7 atoms, 576 k-points, light settings) to 1.7 min (28 atoms, 144 k-points, spin-polarised, light settings) on 4 vCPUs, summing to 11 min.", "r²SCAN relaxation, 10 runs (spin-polarised): from 14 s (7 atoms, 675 k-points, 5 steps) to 2.2 min (14 atoms, 288 k-points, 8 steps) on 4 vCPUs, summing to 10 min.", "r²SCAN single point, 2 runs (spin-polarised, light settings): 67 s (14 atoms, 288 k-points) and 77 s (7 atoms, 576 k-points) on 4 vCPUs (Intel Xeon 6975P-C).", "r²SCAN single point with band energies (14 atoms, 768 k-points, bands at 546 k-points, spin-polarised): 4 s on one H100 GPU.", "Together these used 96 vCPU-minutes and 4 s of an H100."]}}